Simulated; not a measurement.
{"material": "amorphous HfO₂", "defect": "interstitial Mg", "method": "These results are calculated by density functional theory, in the hybrid HSE06 unless a key names another functional. The film is modelled by 6 periodic cells, with no surface, which were chosen from 12 for a low energy and a wide gap. First the learned potential PET-MAD-S 1.6 quenched them from the melt at about 70 K/ps, with springs to keep hot anions from pairing. r²SCAN then aged each by keeping whichever of over 100 local disturbances lowered it, and r²SCAN+rVV10 relaxed it to zero stress. Plain r²SCAN then relaxed its atoms once more. Each site is a random hollow of a cell. The film only relaxes about the defect, and isn't melted or annealed with it, so an impurity that was there during growth may be bonded otherwise. The search can move the defect by a bond or more, and to another place at each charge. Our plane-wave PAW DFT code relaxed each charge at fixed volume and spin, first in r²SCAN (500 eV) from distorted starts and from the neighbouring charges' structures, and then in HSE06 (450 eV) from the best of those, at Γ. Spin–orbit coupling and zero-point motion are left out. Charged cells have Kumagai and Oba's correction, and vertical levels that of Gake et al., both in our own code, with the film's dielectric constants from perturbation theory in r²SCAN, at Γ in one to three of its cells.", "known_error": "In our tests, mostly on vacancies, H and main-group guests in oxides and nitrides, a site's thermodynamic level in HSE06 moved by 0.05 eV in VASP at the same structures (root mean square), by 0.2 in a cell four times as large, and by 0.2 with 60% more starts, which moved a mean of six sites by 0.1. Most hardly moved, and a few by 1 eV or more. Those starts moved HSE06's vertical levels by 0.4 eV, and formation energies in both HSE06 and r²SCAN by 0.2, apart from two sites in Si₃N₄. Where we compared them, HSE06's gaps of such cells lay from about 1.5 eV under measured ones (SiO₂ and AlN) to about 1 over (Nb₂O₅), so whether a level near an edge is in a real film's gap isn't settled.", "check_against_measurements": "In HSE06, eleven vertical levels in amorphous oxides were 0.9 eV from measured absorption, photoemission and detrapping energies (root mean square), which misses our bar of 0.6, though an absorption also has the attraction that these leave out. The error in a change was 1.2 eV, against 2.1 for predicting none. HSE06's thermodynamic levels in two silicate glasses failed against redox potentials in melts: under 80% of pairs were in order, and changes were worse than predicting none. A melt compensates each charge and these cells don't, and the errors follow the defect's charge, by about 1 eV for each unit.", "definitions": "A level is the Fermi level at which two relaxed charges are equal in energy, whatever barrier lies between them. A vertical level keeps the atoms of its first charge, and has no attraction between electron and hole. Each method's edges are its own highest filled and lowest empty levels of the same cell with nothing added. They can be tail states, and they and the film's own traps can lie on the miscoordinated atoms that a fast quench leaves. U is the level at which a charge gains an electron less that at which it loses one. It is given only at sites where every carrier is on or beside the defect, and the spin on the Mg changes in both steps with no bond between anions made or broken, so its mean needn't be the difference of the mean levels. A carrier counts as spread if under about half of it lies in a sphere of 15 atoms' volume. So small a cell can't hold a shallow, hydrogen-like state. A state with no unpaired electron is spin-restricted. Each method has its own state of each charge, which is the lowest that it found, except that one with a spread carrier has to be 0.7 eV lower to count, and one with a carrier trapped elsewhere 0.5 eV. Charges that weren't tried can be lower, as the film itself can trap further carriers. A bond is any contact within 0.45 Å of the covalent radii's sum that no third atom bridges at over 80°. Formation energies have the Fermi level at the method's own valence edge, and exchange atoms with hcp Mg. They leave out what the glass itself gained, where undoing the defect shows a gain. If the Mg held all the change, its formal valence would be the charge. An atom's spin or share is that in its Voronoi cell.", "charges_tried": ["+2", "+1", "0"], "site": "4 of 6", "place_angstrom": [0.18, 3.56, 2.48], "the_host_cells_atoms_by_number_of_bonds_in_r2scan": {"Hf": {"5": 1, "6": 12, "7": 23}, "O": {"2": 1, "3": 48, "4": 23}}, "structure_before_relaxing_made_from_the_r2scan_host": {"lattice_angstrom": [[10.731, 0.354, -0.204], [0.352, 11.184, -0.263], [-0.196, -0.263, 11.079]], "positions_angstrom": {"Hf1": [8.15, 4.39, 10.36], "Hf2": [6.52, 8.17, 0.96], "Hf3": [5.05, 9.75, 4.28], "Hf4": [5.68, 4.62, 1.51], "Hf5": [9.13, 2.59, 6.93], "Hf6": [9.93, 0.0, 9.22], "Hf7": [9.82, 0.9, 3.98], "Hf8": [9.76, 9.43, 1.29], "Hf9": [4.0, 7.22, 2.78], "Hf10": [4.37, 0.43, 7.4], "Hf11": [1.1, 4.89, 3.71], "Hf12": [6.21, 9.71, 9.57], "Hf13": [2.88, 9.16, 7.96], "Hf14": [6.88, 1.65, 9.15], "Hf15": [8.8, 4.62, 2.67], "Hf16": [0.75, 5.02, 8.54], "Hf17": [2.84, 2.95, 1.49], "Hf18": [4.22, 3.53, 9.6], "Hf19": [8.93, 1.56, 1.19], "Hf20": [5.09, 0.73, 1.25], "Hf21": [7.72, 10.66, 6.11], "Hf22": [0.79, 6.07, 0.69], "Hf23": [3.02, 6.62, 5.92], "Hf24": [1.5, 8.84, 3.81], "Hf25": [3.48, 6.77, 10.52], "Hf26": [1.32, 0.41, 6.57], "Hf27": [8.81, 7.66, 9.38], "Hf28": [3.44, 3.35, 5.3], "Hf29": [8.58, 8.11, 4.08], "Hf30": [6.67, 1.88, 3.67], "Hf31": [6.2, 4.93, 4.94], "Hf32": [9.03, 5.56, 6.01], "Hf33": [1.25, 0.03, 1.23], "Hf34": [10.7, 8.42, 6.75], "Hf35": [1.67, 1.64, 9.66], "Hf36": [5.88, 6.75, 8.15], "O37": [5.63, 9.95, 0.49], "O38": [5.1, 6.67, 1.01], "O39": [7.47, 6.11, 9.5], "O40": [10.81, 1.42, 2.28], "O41": [2.19, 3.48, 8.79], "O42": [7.95, 0.95, 5.09], "O43": [9.07, 11.05, 2.36], "O44": [10.54, 1.93, 5.62], "O45": [8.76, 2.49, 3.21], "O46": [7.03, 6.04, 6.59], "O47": [2.13, 6.72, 3.82], "O48": [0.91, 9.97, 7.49], "O49": [4.83, 2.74, 2.04], "O50": [7.5, 5.55, 1.09], "O51": [7.88, 6.13, 4.14], "O52": [3.53, 10.28, 5.97], "O53": [2.49, 0.38, 8.3], "O54": [5.38, 7.78, 9.98], "O55": [5.5, 0.1, 5.78], "O56": [1.67, 4.58, 1.75], "O57": [1.22, 2.21, 0.44], "O58": [6.34, -0.13, 8.14], "O59": [2.55, 7.16, 1.2], "O60": [5.06, 2.26, 8.2], "O61": [8.18, 8.28, 2.1], "O62": [4.12, 7.58, 7.42], "O63": [6.98, 1.55, 1.65], "O64": [10.22, 4.3, 7.11], "O65": [2.44, 3.2, 3.6], "O66": [2.91, 1.73, 6.24], "O67": [9.73, 9.28, 8.5], "O68": [1.78, 5.71, 10.11], "O69": [10.23, 11.03, 0.0], "O70": [3.05, 0.75, 1.72], "O71": [9.72, 6.76, 7.74], "O72": [7.91, 3.78, 5.74], "O73": [10.1, 5.19, 10.02], "O74": [3.5, 1.85, 10.62], "O75": [8.49, 0.78, 7.7], "O76": [9.36, 9.54, 5.64], "O77": [4.84, 5.41, 3.28], "O78": [4.58, 10.01, 8.48], "O79": [1.73, 8.3, 5.84], "O80": [1.09, 10.66, 4.57], "O81": [3.34, 9.27, 3.18], "O82": [6.86, 3.97, 3.11], "O83": [3.91, 4.5, 0.41], "O84": [5.89, 0.49, 10.49], "O85": [5.64, 8.46, 2.71], "O86": [1.08, 9.51, 1.84], "O87": [5.39, 2.95, 4.89], "O88": [10.1, 4.61, 4.29], "O89": [6.19, 3.38, 10.49], "O90": [7.15, 8.39, 8.21], "O91": [10.33, 7.99, -0.09], "O92": [2.65, 8.36, 9.71], "O93": [4.42, 7.64, 4.81], "O94": [6.98, 9.12, 4.89], "O95": [10.78, 1.75, 8.21], "O96": [1.06, -0.29, 10.27], "O97": [4.49, 5.06, 6.08], "O98": [8.91, 12.51, 9.95], "O99": [8.02, 9.16, -0.31], "O100": [4.52, 5.47, 9.13], "O101": [-0.42, 8.39, 3.39], "O102": [1.52, 6.6, 7.56], "O103": [5.43, 0.21, 3.24], "O104": [2.0, 4.79, 5.6], "O105": [8.94, 3.34, 11.97], "O106": [10.29, 6.02, 2.15], "O107": [8.04, 3.32, 8.59], "O108": [10.03, 7.14, 5.25], "Mg109": [0.18, 3.56, 2.48]}}, "gap_in_hse06_ev": 5.55, "gap_in_r2scan_ev": 4.42, "levels": [{"charges": "+2/+1", "above_valence_edge_in_hse06_ev": 4.51, "below_conduction_edge_in_hse06_ev": 1.04, "above_valence_edge_in_r2scan_ev": 3.7, "notes_on_hse06": ["Here a carrier lies mainly on the film's atoms beyond the defect's first neighbours at charge +1, in a trap that the film has anyway or that the defect made."]}, {"charges": "+1/0", "above_valence_edge_in_hse06_ev": 4.99, "below_conduction_edge_in_hse06_ev": 0.56, "above_valence_edge_in_r2scan_ev": 4.17, "notes_on_hse06": ["Here a carrier lies mainly on the film's atoms beyond the defect's first neighbours at charge +1, in a trap that the film has anyway or that the defect made."]}], "states_in_hse06": [{"charge": "+2", "unpaired_electrons": 0, "lowest_of_the_charges_tried_at_fermi_levels": "below 4.51 eV", "formation_energy_in_r2scan_ev": -6.82, "correction_included_in_hse06_ev": 0.52, "bonds_of_the_added_Mg": "O at 1.88, O at 1.94, O at 1.94, O at 2.02, O at 2.12 Å", "unpaired_electrons_tried_in_either_method": [0], "starts": {"HSE06": 1, "r²SCAN": 8}, "largest_force_ev_per_angstrom": 0.032, "relaxed_positions_of_atoms_that_moved_over_0.15_angstrom": {"Hf2": [6.39, 8.31, 0.98], "Hf3": [4.83, 10.0, 4.13], "Hf8": [9.57, 9.39, 1.36], "Hf16": [0.74, 5.02, 8.75], "Hf20": [5.07, 0.85, 1.1], "Hf22": [1.09, 6.8, 1.15], "Hf23": [3.01, 6.63, 6.11], "Hf33": [1.45, -0.35, 1.5], "O37": [5.52, 10.05, 0.41], "O38": [5.27, 6.62, 1.02], "O40": [10.93, 1.15, 2.28], "O41": [2.2, 3.53, 8.94], "O47": [1.85, 6.79, 3.3], "O50": [7.6, 5.4, 1.12], "O52": [3.41, 10.37, 5.92], "O55": [5.39, 0.19, 5.7], "O56": [1.8, 4.8, 1.68], "O57": [1.25, 2.58, 0.38], "O59": [2.98, 7.53, 1.12], "O61": [7.99, 8.3, 2.21], "O68": [1.58, 5.93, 10.39], "O69": [10.21, 10.89, 0.05], "O70": [3.02, 0.88, 1.6], "O73": [10.0, 4.92, 9.94], "O76": [9.19, 9.44, 5.81], "O79": [1.62, 8.18, 5.88], "O80": [0.88, 10.56, 4.75], "O81": [2.96, 9.96, 3.01], "O85": [5.34, 8.61, 2.68], "O86": [0.98, 8.95, 1.72], "O91": [10.14, 7.83, 0.04], "O93": [3.78, 7.91, 4.61], "O94": [6.83, 9.19, 4.81], "O96": [1.06, -0.2, 10.53], "O101": [-0.53, 8.47, 3.51], "O102": [1.6, 6.52, 7.66], "O103": [5.32, 0.28, 3.15], "O104": [2.07, 4.93, 5.45], "O106": [10.33, 5.83, 1.99], "Mg109": [0.18, 4.08, 0.71]}}, {"charge": "+1", "unpaired_electrons": 1, "carriers": "some trapped elsewhere in the film", "lowest_of_the_charges_tried_at_fermi_levels": "above 4.51 eV and below 4.99 eV", "formation_energy_in_r2scan_ev": -3.12, "correction_included_in_hse06_ev": 0.2, "bonds_of_the_added_Mg": "O at 1.88, O at 1.94, O at 1.97, O at 2.00, O at 2.19 Å", "atoms_with_most_spin": [{"atom": "Hf11", "spin": 0.31, "from_the_added_atom_angstrom": 3.1, "bonds": "O at 2.00, O at 2.08, O at 2.14, O at 2.15, O at 2.16, O at 2.19 Å"}, {"atom": "Hf15", "spin": 0.2, "from_the_added_atom_angstrom": 2.9, "bonds": "O at 2.08, O at 2.10, O at 2.12, O at 2.18, O at 2.19, O at 2.19, O at 2.35 Å"}], "other_minima": [{"uncorrected_energy_over_this_in_hse06_ev": 0.7, "unpaired_electrons": 1, "carriers": "on or beside the defect"}], "unpaired_electrons_tried_in_either_method": [1], "starts": {"HSE06": 3, "r²SCAN": 16}, "largest_force_ev_per_angstrom": 0.012, "relaxed_positions_of_atoms_that_moved_over_0.15_angstrom": {"Hf2": [6.38, 8.31, 0.99], "Hf3": [4.82, 9.99, 4.13], "Hf8": [9.58, 9.37, 1.37], "Hf16": [0.73, 5.01, 8.78], "Hf20": [5.05, 0.84, 1.11], "Hf22": [1.08, 6.77, 1.16], "Hf23": [2.96, 6.58, 6.09], "Hf29": [8.48, 8.13, 4.2], "Hf33": [1.43, -0.36, 1.5], "O37": [5.5, 10.04, 0.41], "O38": [5.27, 6.62, 1.02], "O40": [10.91, 1.12, 2.3], "O41": [2.19, 3.52, 8.95], "O47": [1.85, 6.77, 3.29], "O50": [7.6, 5.41, 1.12], "O52": [3.4, 10.36, 5.92], "O55": [5.37, 0.18, 5.71], "O56": [1.8, 4.81, 1.63], "O57": [1.24, 2.56, 0.37], "O59": [2.98, 7.54, 1.11], "O61": [7.98, 8.3, 2.21], "O68": [1.59, 5.95, 10.38], "O69": [10.24, 10.87, 0.07], "O70": [3.0, 0.87, 1.6], "O73": [10.02, 4.91, 10.0], "O76": [9.19, 9.47, 5.82], "O79": [1.61, 8.17, 5.9], "O80": [0.89, 10.55, 4.76], "O81": [2.95, 9.96, 3.02], "O85": [5.32, 8.59, 2.69], "O86": [0.98, 8.93, 1.75], "O88": [10.07, 4.72, 4.4], "O91": [10.15, 7.85, 0.01], "O93": [3.75, 7.91, 4.6], "O94": [6.81, 9.18, 4.83], "O96": [1.06, -0.21, 10.53], "O101": [-0.54, 8.49, 3.54], "O102": [1.58, 6.49, 7.65], "O103": [5.31, 0.27, 3.16], "O104": [2.05, 4.87, 5.45], "O106": [10.29, 5.95, 2.01], "Mg109": [0.15, 4.02, 0.81]}}, {"charge": "0", "unpaired_electrons": 0, "carriers": "on or beside the defect", "lowest_of_the_charges_tried_at_fermi_levels": "above 4.99 eV", "formation_energy_in_r2scan_ev": 1.04, "bonds_of_the_added_Mg": "O at 1.87, O at 1.95, O at 2.02, O at 2.03, O at 2.27 Å", "other_minima": [{"uncorrected_energy_over_this_in_hse06_ev": -0.08, "unpaired_electrons": 2, "carriers": "some trapped elsewhere in the film"}], "unpaired_electrons_tried_in_either_method": [0, 2], "starts": {"HSE06": 2, "r²SCAN": 28}, "largest_force_ev_per_angstrom": 0.008, "relaxed_positions_of_atoms_that_moved_over_0.15_angstrom": {"Hf2": [6.39, 8.3, 0.99], "Hf3": [4.82, 9.99, 4.13], "Hf8": [9.59, 9.35, 1.38], "Hf9": [4.01, 7.07, 2.77], "Hf11": [1.02, 4.75, 3.61], "Hf16": [0.74, 5.01, 8.8], "Hf20": [5.04, 0.84, 1.11], "Hf22": [1.09, 6.74, 1.18], "Hf23": [2.95, 6.56, 6.07], "Hf29": [8.49, 8.13, 4.2], "Hf33": [1.43, -0.38, 1.49], "O37": [5.5, 10.04, 0.41], "O38": [5.28, 6.61, 1.01], "O40": [10.91, 1.09, 2.3], "O41": [2.21, 3.52, 8.95], "O47": [1.88, 6.77, 3.29], "O50": [7.61, 5.41, 1.11], "O52": [3.41, 10.35, 5.91], "O55": [5.37, 0.17, 5.71], "O56": [1.83, 4.84, 1.6], "O57": [1.25, 2.56, 0.34], "O59": [2.99, 7.57, 1.11], "O61": [7.99, 8.29, 2.22], "O68": [1.62, 5.97, 10.37], "O69": [10.26, 10.85, 0.08], "O70": [2.99, 0.87, 1.6], "O71": [9.77, 6.76, 7.89], "O73": [10.05, 4.9, 10.05], "O76": [9.19, 9.47, 5.83], "O79": [1.62, 8.17, 5.9], "O80": [0.9, 10.55, 4.75], "O81": [2.96, 9.96, 3.02], "O85": [5.33, 8.59, 2.68], "O86": [0.99, 8.93, 1.76], "O88": [10.07, 4.73, 4.44], "O91": [10.17, 7.86, -0.02], "O93": [3.76, 7.9, 4.6], "O94": [6.82, 9.18, 4.83], "O96": [1.07, -0.21, 10.52], "O98": [8.92, 12.34, 9.95], "O101": [-0.53, 8.51, 3.56], "O102": [1.58, 6.49, 7.65], "O103": [5.31, 0.27, 3.16], "O105": [8.94, 3.2, 11.88], "O108": [9.95, 7.19, 5.37], "Mg109": [0.15, 3.96, 0.9]}}]}